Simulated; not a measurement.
{"conductor": "TiSi2 (C54)", "space_group": "Fddd (70)", "shape": "a free-standing (111) film with both faces ending in Si that, as cut, lies 0.28 Å above the next layer, of Si", "atoms_in_the_bare_cut's_repeat": "Ti10Si22", "nominal_thickness_nm_at_r²SCAN's_lattice": 1.98, "series": ["The (111) films of TiSi2 (C54) with both faces ending in Si that, as cut, lies 0.28 Å above the next layer, of Si", "Conductors' bare films of about 1.8 nm in thickness"], "about": "The ballistic conductance counts the channels that are open along the current, with the atoms at rest. It's the most that this perfect periodic structure could pass, with ideal contacts, and isn't a resistivity: a real line conducts far less once it's longer than a mean free path, and roughness can scatter its surface's states most.", "method": "Plane-wave PAW DFT in VASP, in r²SCAN, PBEsol and RPBE, at 450 eV, with the datasets Si and Ti_pv, about 15 Å of vacuum and no dipole correction. The structure is r²SCAN's, and in PBEsol and RPBE it's scaled evenly to that method's own bulk volume, without being relaxed again. The self-consistent run, which gives the work function, has a Gaussian smearing of 0.06 eV, and k-points that span 60 Å or more. In its fixed potential we took the bands and their slopes at 202 k-points in r²SCAN. Our own script then continued each level linearly across its cell of that mesh, found the chemical potential at 300 K, and averaged the number of open channels over the electrons' energies. The bulk's values are calculated likewise, along the same direction. The nominal thickness is that of a layer that holds the conductor's atoms at the bulk's mean volume for an atom. The excess energy is at 0 K, over as much of the bulk crystal as its atoms make, with the rest as diamond Si. That is a lower bound, as the conductor may form a richer compound before it can stand beside that element. 1 fΩ m² is 10⁻¹⁵ Ω m², and one quantum is 77.5 µS.", "structure_found_by": "It's a flat cut through the crystal. It keeps r²SCAN's bulk lattice along its plane, in the shortest repeat. PBEsol relaxed all its atoms, both as cut and from a shaken start with no symmetry. The shaken one ended no lower, to within 9 meV, so r²SCAN then relaxed the other. Longer repeats and other packings weren't searched, so it needn't be the lowest form, and a real film might reconstruct or break up. r²SCAN's relaxation has 0.1 eV of smearing, and k-points that span 40 Å or more. With those it also tried a start with parallel moments and one with mixed signs. No moment of 0.1 μB stayed that lowers the cell by 3 meV, so the final runs start with no spin.", "tests": "Our sums gave free electrons' exact conductance within 1% in one, two and three dimensions, but they can miscount at a node or a small gap, usually upwards, unless the mesh there is very fine. Several metals' bulk conductances are within about 1% of those that a second code, our DFT code, gave by another method, and CoSi's and CuAl2's within 3%. A finer mesh moved most tested bulks' by at most about 1%. In seven films, of Cu, Ru, Mo, NiAl, MoP, CoSi and NbAs, a cutoff of 600 eV, 5 Å more vacuum, denser k-points or a finer mesh for the bands moved r²SCAN's conductance by at most 1.1%, its excess energy by 0.4% and its work function by 0.03 eV (0.7%). ", "lab_check": "The conductance hasn't been checked against measurements. The work functions missed our check, on 24 clean faces of ten elements, in films of 1.5 nm or more, against Derry, Kern and Worth's recommended values (as arXiv:1902.07811 quotes them). On average r²SCAN's were 0.28 eV (5.9%) off, PBEsol's 0.20 eV (4.2%) and RPBE's 0.41 eV (8.7%), mostly too low, where our mark was 5%. Their changes between faces were 38 to 43% off, against a mark of 35%, though about 89% had the right sign.", "doubts": ["Some of these results are doubtful; see the notes after them."], "results": {"r²SCAN": {"ballistic_conductance_along": {"[1-10]": {"in_quanta_of_2e2_over_h_per_nm_of_width": 11.2, "per_area_of_the_cross_section_per_fOhm_m2": 0.439, "the_bulk's_per_fOhm_m2": 0.622, "over_the_bulk's": 0.706, "quanta_with_the_chemical_potential_shifted_by_eV": {"-0.2": 12.9, "-0.1": 12.3, "+0.1": 9.89, "+0.2": 8.9}, "conductivity_over_the_bulk's_if_all_states_had_one_lifetime": 0.381}, "[10-1]": {"in_quanta_of_2e2_over_h_per_nm_of_width": 10.8, "per_area_of_the_cross_section_per_fOhm_m2": 0.423, "the_bulk's_per_fOhm_m2": 0.583, "over_the_bulk's": 0.726, "quanta_with_the_chemical_potential_shifted_by_eV": {"-0.2": 12.0, "-0.1": 11.9, "+0.1": 9.45, "+0.2": 8.89}, "conductivity_over_the_bulk's_if_all_states_had_one_lifetime": 0.448}}, "density_of_states_at_the_chemical_potential_per_eV_and_atom_of_the_conductor": 0.427, "the_bulk's_density_of_states": 0.356, "work_function_eV": 5.04, "excess_energy_eV_per_atom": 0.175, "excess_energy_per_nominal_surface_J_m2": 1.99}, "PBEsol": {"lengths_scaled_by": 0.9958, "ballistic_conductance_along": {"[1-10]": {"in_quanta_of_2e2_over_h_per_nm_of_width": 11.2, "per_area_of_the_cross_section_per_fOhm_m2": 0.44, "the_bulk's_per_fOhm_m2": 0.624, "over_the_bulk's": 0.705, "quanta_with_the_chemical_potential_shifted_by_eV": {"-0.2": 12.8, "-0.1": 12.4, "+0.1": 9.91, "+0.2": 8.69}, "conductivity_over_the_bulk's_if_all_states_had_one_lifetime": 0.374}, "[10-1]": {"in_quanta_of_2e2_over_h_per_nm_of_width": 10.8, "per_area_of_the_cross_section_per_fOhm_m2": 0.423, "the_bulk's_per_fOhm_m2": 0.586, "over_the_bulk's": 0.723, "quanta_with_the_chemical_potential_shifted_by_eV": {"-0.2": 11.9, "-0.1": 12.0, "+0.1": 9.33, "+0.2": 8.8}, "conductivity_over_the_bulk's_if_all_states_had_one_lifetime": 0.436}}, "density_of_states_at_the_chemical_potential_per_eV_and_atom_of_the_conductor": 0.461, "the_bulk's_density_of_states": 0.38, "work_function_eV": 4.99, "excess_energy_eV_per_atom": 0.177, "excess_energy_per_nominal_surface_J_m2": 2.03}, "RPBE": {"lengths_scaled_by": 1.0101, "ballistic_conductance_along": {"[1-10]": {"in_quanta_of_2e2_over_h_per_nm_of_width": 11.2, "per_area_of_the_cross_section_per_fOhm_m2": 0.433, "the_bulk's_per_fOhm_m2": 0.613, "over_the_bulk's": 0.707, "quanta_with_the_chemical_potential_shifted_by_eV": {"-0.2": 12.9, "-0.1": 12.3, "+0.1": 9.75, "+0.2": 8.64}, "conductivity_over_the_bulk's_if_all_states_had_one_lifetime": 0.381}, "[10-1]": {"in_quanta_of_2e2_over_h_per_nm_of_width": 10.9, "per_area_of_the_cross_section_per_fOhm_m2": 0.422, "the_bulk's_per_fOhm_m2": 0.576, "over_the_bulk's": 0.733, "quanta_with_the_chemical_potential_shifted_by_eV": {"-0.2": 11.9, "-0.1": 12.1, "+0.1": 9.33, "+0.2": 8.84}, "conductivity_over_the_bulk's_if_all_states_had_one_lifetime": 0.451}}, "density_of_states_at_the_chemical_potential_per_eV_and_atom_of_the_conductor": 0.477, "the_bulk's_density_of_states": 0.397, "work_function_eV": 4.88, "excess_energy_eV_per_atom": 0.153, "excess_energy_per_nominal_surface_J_m2": 1.7}}, "agreement_on_the_conductance_per_area": {"[1-10]": {"range_across_methods_as_percent_of_their_mean": 2, "it_is": "below the bulk's in every method"}, "[10-1]": {"range_across_methods_as_percent_of_their_mean": 0, "it_is": "below the bulk's in every method"}}, "inside_the_film": {"about": "In r²SCAN. The shares of the conductance along [1-10] weigh each state by its projections on the atoms' spheres, which favour d orbitals.", "layers": 32, "spacings_of_the_top_layers_in_the_bulk_and_here_A": [[0.279, 0.34], [0.93, 1.024], [0.326, 0.146]], "percent_of_the_conductance_by_layer_from_the_top": [["Si", 1.7], ["Si", 2.1], ["Si", 1.6], ["Ti", 9.6], ["Ti", 8.9], ["Si", 0.8], ["Si", 0.7], ["Si", 0.8], ["Si", 0.8], ["Ti", 7.0], ["Ti", 6.5], ["Si", 0.7], ["Si", 0.7], ["Si", 0.8], ["Si", 0.7], ["Ti", 6.6], ["Ti", 6.6], ["Si", 0.7], ["Si", 0.8], ["Si", 0.7], ["Si", 0.7], ["Ti", 6.5], ["Ti", 7.0], ["Si", 0.8], ["Si", 0.8], ["Si", 0.7], ["Si", 0.8], ["Ti", 8.9], ["Ti", 9.6], ["Si", 1.6], ["Si", 2.1], ["Si", 1.7]]}, "structure_in_r²SCAN": {"repeat_A": [[4.7607, 0.0, 0.0], [1.2005, 4.7372, 0.0]], "currents'_directions": {"[1-10]": [1.0, 0.0, 0.0], "[10-1]": [0.246, 0.969, 0.0]}, "atoms_A": [["Si", 6.725, 2.368, 7.496], ["Si", 3.645, 4.815, 7.836], ["Si", 4.781, 2.184, 8.86], ["Ti", 6.022, 4.39, 9.006], ["Ti", 7.235, 1.59, 10.026], ["Si", 3.657, 3.824, 10.265], ["Si", 4.875, 0.972, 11.227], ["Si", 5.985, 3.219, 11.5], ["Si", 3.605, 5.13, 12.453], ["Ti", 3.627, 2.598, 12.759], ["Ti", 6.01, 4.522, 13.689], ["Si", 6.035, 1.995, 14.018], ["Si", 3.652, 3.902, 14.952], ["Si", 3.583, 1.402, 15.227], ["Si", 5.959, 3.316, 16.158], ["Ti", 5.984, 0.789, 16.486], ["Ti", 3.6, 2.707, 17.414], ["Si", 4.824, 4.917, 17.742], ["Si", 6.0, 2.094, 18.673], ["Si", 7.132, 4.331, 18.948], ["Si", 3.548, 1.501, 19.882], ["Ti", 4.774, 3.711, 20.211], ["Ti", 5.956, 0.898, 21.141], ["Si", 7.178, 3.103, 21.447], ["Si", 4.799, 5.014, 22.4], ["Si", 4.708, 2.524, 22.673], ["Si", 7.127, 4.409, 23.635], ["Ti", 7.109, 1.906, 23.874], ["Ti", 4.761, 3.843, 24.894], ["Si", 4.802, 1.312, 25.04], ["Si", 7.138, 3.418, 26.064], ["Si", 2.859, 1.128, 26.404]]}, "notes_on_the_results": {"doubts": ["An atom moved by 0.7 Å from the ideal cut, so this has partly rebuilt itself, and may no longer have the named faces or the crystal's packing."]}, "run_times": ["r²SCAN relaxation of a bulk crystal, in VASP, 4 runs (2 to 6 atoms): 14 to 345 s each on 16 vCPUs (AMD EPYC, Intel Xeon).", "r²SCAN bands of a bulk crystal, in VASP (6 atoms): 865 s on 32 vCPUs (AMD EPYC).", "PBEsol relaxation of a bulk crystal, in VASP, 4 runs (2 to 6 atoms): 5 to 232 s each on 16 vCPUs (AMD EPYC, Intel Xeon).", "PBEsol bands of a bulk crystal, in VASP (6 atoms): 338 s on 32 vCPUs (Intel Xeon).", "RPBE relaxation of a bulk crystal, in VASP, 4 runs (2 to 6 atoms): 10 to 154 s each on 16 vCPUs (AMD EPYC, Intel Xeon).", "RPBE bands of a bulk crystal, in VASP (6 atoms): 447 s on 32 vCPUs (AMD EPYC).", "PBEsol relaxation of a film, in VASP, 2 runs (32 atoms): 3,147 to 3,730 s each on 32 vCPUs (AMD EPYC).", "r²SCAN relaxation of a film, in VASP (32 atoms): 4,479 s on 32 vCPUs (Intel Xeon).", "r²SCAN single point of a film, in VASP, 2 runs (32 atoms): 2,747 to 3,070 s each on 32 vCPUs (AMD EPYC).", "r²SCAN bands of a film, in VASP (32 atoms): 4,696 s on 32 vCPUs (AMD EPYC).", "r²SCAN single point of a bulk crystal, in VASP, 2 runs (2 to 6 atoms): 27 to 905 s each on 16 vCPUs (AMD EPYC).", "PBEsol bands of a film, in VASP (32 atoms): 3,118 s on 32 vCPUs (AMD EPYC).", "PBEsol single point of a bulk crystal, in VASP, 2 runs (2 to 6 atoms): 9 to 405 s each on 16 vCPUs (AMD EPYC, Intel Xeon).", "RPBE bands of a film, in VASP (32 atoms): 3,204 s on 32 vCPUs (AMD EPYC).", "RPBE single point of a bulk crystal, in VASP, 2 runs (2 to 6 atoms): 9 to 542 s each on 16 vCPUs (AMD EPYC, Intel Xeon)."]}